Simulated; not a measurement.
{"material": "amorphous SiO₂/largely crystalline HfO₂ with an oxide layer of 75% Y and 25% Ta", "family": "dipole layers between amorphous silica and largely crystalline hafnia", "design": {"dopant": "Y", "codopant": "Ta", "share": 25}, "added_cations_1e14_per_cm2": {"Ta": 1.81, "Y": 5.44}, "method": "Learned potentials made this structure. NEP89 quenched the two films, and PET-MAD relaxed them, and then, with every mass set to 25 u, melted the middle of the stack at 5000 K, held it at 3200 K for 4.5 ps, cooled it to 1400 K in 9 ps and then to 100 K, and relaxed it. r²SCAN at 500 eV (PAW, Γ point, dipole correction) then relaxed it for up to 12 steps, towards 0.12 eV/Å. Atoms tagged 0 stayed where the potentials put them, and those tagged 2 moved as one body. The undoped stacks' and crystalline oxides' values were calculated beforehand in the DFT code, with the same PAW files. A threshold shift is the vacuum step of a blank, which is the same stack with a layer of HfO₂, less this stack's.", "check_against_measurements": "This method missed its check: for six elements, differences between mean shifts were 0.32 V off, where 0.25 was allowed and predicting no change gives 0.44. That supports a large change's direction, and not its size. The other quantities are unchecked. Measured with Y alone, in other stacks: −0.14 V for 0.1 nm of its oxide, and −0.22 V for 0.7 nm (Zheng et al., IEEE Transactions on Electron Devices, 2022).", "limits": "There is no silicon channel, gate metal or fixed charge, and the layer was put at the interface by hand. The potentials have no explicit long-range electrostatics. PET-MAD's energies favour large dipoles more than r²SCAN's do, so it probably exaggerates differences between layers. The slab's free faces can set its gap. The melt's height is fixed by an assumed volume for each oxide, which the added thickness mostly repeats.", "note": "This is one small glass. Its step scatters from glass to glass by 0.6 to 1.2 V, depending on the layer, so only the mean of many is a prediction. A state's shares are as the DFT code divides it among the atoms, and another division would give other shares.", "zero_of_the_shifts": "The blank only adds HfO₂ to HfO₂, which should shift nothing, yet its vacuum step lies 0.26 ± 0.05 V from that of the stack with no layer, for an unknown cause. So the zero of these shifts is unsure by about that much, and those from the blank were mostly more negative than the measured ones. This layer's mean shift is negative from the blank and positive from the stack with no layer, so the calculation doesn't show which way it moves a threshold.", "threshold_shift_of_all_cells_V": {"mean": -0.205, "standard_error": 0.072, "cells": 128, "mean_from_the_stack_with_no_layer": 0.06}, "r2SCAN": {"vacuum_step_hafnia_less_silica_eV": -1.734, "slab_gap_eV": 4.237, "highest_filled_state_shares": {"Si": 0.03, "O": 0.95, "Hf": 0.0, "Y": 0.01, "Ta": 0.01}, "lowest_empty_state_shares": {"Si": 0.0, "O": 0.41, "Hf": 0.58, "Y": 0.0, "Ta": 0.01}, "threshold_shift_V": 0.467, "largest_force_left_eV_per_angstrom": 0.192, "dopants": {"Ta": {"effective_coordination_number": 4.58, "oxygen_bond_angstrom": 1.936, "share_of_its_oxygens_on_Si": 0.3, "share_of_its_oxygens_on_Hf": 0.4}, "Y": {"effective_coordination_number": 5.84, "oxygen_bond_angstrom": 2.299, "share_of_its_oxygens_on_Si": 0.48, "share_of_its_oxygens_on_Hf": 0.45}}, "Si_O_Si_bridges": 41, "oxygens_on_one_Si": 14, "O_O_bonds": 0}, "structure_from_the_learned_potentials": {"cell_angstrom": [10.5, 10.5, 29.0], "elements": "Si O Si O O O O O O Si O O Si O O O Si O O O Si O O O Si O O O O O Si O Si Si Si Si Si Si O O O O O Si Si O O O Si O O Si O Si Si O O Si O Si O O O O Si O O O O O Si O O O O Hf O O O O Hf O O Hf O Hf Hf O O O O O Hf O Hf O Hf O Hf Hf Hf O Hf O Hf O Hf O Hf O O Hf O O Hf O Hf O O O O O O Hf Hf Hf Hf O O O O Hf O O O O O O O O O Hf O O O O Y Y O Y Ta Ta O Y Y O Y O O O O O O O O O", "tags": "1101011001111011100000001111101011110001110010010010100110011011100100011222211212221212111121121112121222112221121122111211122112222222111122121111111111111111111111", "positions_angstrom": [[6.798, 3.799, 14.341], [5.513, 2.904, 14.799], [9.562, 9.841, 6.46], [9.545, 6.442, 13.323], [8.583, 8.67, 5.852], [10.325, 2.949, 11.755], [3.494, 4.537, 15.127], [3.155, 3.699, 8.015], [9.185, 4.072, 5.755], [3.532, 5.176, 11.433], [3.548, 2.22, 16.446], [10.345, 0.363, 11.045], [7.53, 8.021, 9.772], [2.905, 9.26, 7.748], [3.437, 8.136, 9.97], [6.151, 3.236, 10.155], [2.545, 9.379, 9.36], [1.441, 1.63, 7.451], [7.373, 2.01, 5.934], [2.531, 6.176, 7.465], [7.741, 3.559, 6.386], [5.068, 5.57, 7.745], [2.299, 7.861, 5.524], [6.284, 1.317, 8.206], [3.902, 2.942, 15.026], [1.286, 3.284, 9.752], [10.344, 5.454, 10.912], [4.534, 4.088, 12.03], [8.731, 1.255, 12.841], [8.574, 0.166, 7.477], [8.569, 9.197, 16.171], [7.752, 3.458, 8.042], [4.546, 8.073, 11.144], [7.139, 2.433, 9.164], [5.756, 3.027, 11.728], [9.369, 1.637, 11.425], [7.122, 0.737, 6.95], [2.515, 6.272, 5.847], [0.587, 4.054, 7.47], [2.863, 0.208, 10.182], [5.73, 3.952, 18.133], [3.538, 5.432, 9.868], [2.121, 0.061, 5.546], [1.067, 1.28, 5.882], [9.536, 6.642, 11.705], [4.037, 5.784, 5.37], [10.129, 0.573, 5.547], [0.937, 9.022, 9.55], [3.575, 5.255, 8.299], [0.416, 9.106, 6.972], [6.63, 5.36, 14.765], [7.108, 8.424, 6.551], [6.939, 3.575, 12.727], [5.492, 5.781, 6.184], [1.964, 9.177, 6.421], [6.043, 8.118, 10.453], [0.266, 7.105, 16.164], [1.657, 3.068, 8.187], [7.347, 8.009, 8.11], [0.731, 4.099, 11.053], [8.236, 6.837, 10.703], [6.373, 9.893, 6.391], [4.194, 6.601, 11.999], [2.05, 4.668, 11.874], [10.191, 9.343, 10.514], [0.985, 2.749, 5.172], [1.237, 5.369, 5.299], [8.345, 1.894, 10.156], [6.233, 7.219, 5.918], [6.572, 4.59, 5.858], [0.334, 4.105, 5.87], [8.662, 9.2, 9.959], [1.858, 10.018, 14.156], [2.256, 8.111, 22.007], [0.494, 3.177, 23.822], [4.005, 6.997, 22.294], [5.751, 5.591, 21.808], [0.405, 1.418, 20.212], [3.817, 9.503, 19.457], [7.51, 0.37, 23.759], [5.727, 0.115, 19.635], [4.001, 3.181, 23.82], [0.5, 0.368, 23.765], [3.999, 1.746, 22.296], [0.479, 4.25, 19.6], [0.505, 6.994, 22.3], [9.264, 5.329, 19.678], [7.497, 3.18, 23.818], [7.505, 4.169, 20.026], [8.818, 4.25, 17.844], [1.821, 9.572, 17.007], [3.036, 1.932, 14.094], [9.248, 4.33, 23.395], [9.082, 1.584, 18.073], [5.709, 5.242, 19.748], [2.244, 0.334, 21.81], [9.286, 0.259, 19.602], [2.479, 4.327, 17.823], [7.429, 2.811, 18.525], [2.247, 4.329, 23.395], [2.143, 0.266, 19.722], [5.749, 2.862, 22.0], [0.484, 7.994, 18.087], [3.998, 5.621, 23.761], [0.495, 1.744, 22.293], [4.012, 8.429, 23.822], [7.507, 7.917, 18.559], [0.532, 9.498, 19.477], [5.75, 4.331, 23.389], [7.505, 8.43, 23.82], [5.756, 8.114, 21.999], [4.16, 7.856, 18.331], [0.656, 1.491, 15.871], [9.248, 5.59, 21.814], [2.206, 5.38, 19.637], [3.916, 4.184, 19.941], [9.258, 9.582, 23.391], [9.259, 8.112, 22.007], [9.245, 6.796, 18.25], [4.043, 1.455, 20.146], [2.196, 1.63, 18.343], [0.51, 8.427, 23.827], [3.956, 6.729, 20.078], [4.0, 2.746, 18.411], [1.951, 5.612, 16.123], [7.501, 1.746, 22.289], [5.758, 9.579, 23.39], [7.548, 6.708, 20.196], [7.567, 9.493, 19.815], [5.753, 0.337, 21.808], [7.496, 5.622, 23.767], [7.505, 6.997, 22.294], [4.002, 0.37, 23.764], [2.246, 2.858, 22.01], [9.254, 0.337, 21.804], [2.242, 5.586, 21.812], [4.494, 7.7, 16.312], [5.762, 1.477, 18.21], [0.581, 6.793, 20.015], [4.255, 10.37, 15.608], [0.499, 5.619, 23.772], [2.257, 9.58, 23.396], [7.496, 1.485, 20.142], [9.248, 2.864, 22.002], [5.847, 6.691, 18.35], [9.646, 9.474, 15.034], [4.677, 6.542, 14.342], [3.425, 0.549, 12.265], [5.844, 9.196, 17.965], [0.452, 2.944, 17.704], [2.264, 0.436, 15.716], [5.665, 9.232, 15.816], [10.33, 8.161, 11.707], [8.896, 5.53, 15.865], [9.121, 1.308, 14.857], [9.19, 9.314, 17.714], [0.646, 8.054, 14.104], [5.908, 8.36, 14.26], [2.285, 6.875, 17.971], [0.374, 4.461, 15.994], [8.153, 3.324, 15.14], [2.404, 6.816, 14.571], [4.287, 9.131, 12.284], [7.699, 7.817, 16.34], [7.42, 10.351, 15.89], [5.248, 1.562, 11.997]]}, "structure_after_r2SCAN": {"cell_angstrom": [10.5, 10.5, 29.0], "elements": "Si O Si O O O O O O Si O O Si O O O Si O O O Si O O O Si O O O O O Si O Si Si Si Si Si Si O O O O O Si Si O O O Si O O Si O Si Si O O Si O Si O O O O Si O O O O O Si O O O O Hf O O O O Hf O O Hf O Hf Hf O O O O O Hf O Hf O Hf O Hf Hf Hf O Hf O Hf O Hf O Hf O O Hf O O Hf O Hf O O O O O O Hf Hf Hf Hf O O O O Hf O O O O O O O O O Hf O O O O Y Y O Y Ta Ta O Y Y O Y O O O O O O O O O", "tags": "1101011001111011100000001111101011110001110010010010100110011011100100011222211212221212111121121112121222112221121122111211122112222222111122121111111111111111111111", "positions_angstrom": [[6.697, 4.043, 14.047], [5.41, 3.143, 14.46], [9.562, 9.841, 6.46], [9.394, 6.458, 13.223], [8.583, 8.67, 5.852], [10.257, 2.924, 11.749], [3.397, 4.797, 14.692], [3.155, 3.699, 8.015], [9.185, 4.072, 5.755], [3.447, 5.041, 11.381], [3.48, 2.468, 16.0], [10.26, 0.338, 11.086], [7.471, 8.031, 9.746], [2.905, 9.26, 7.748], [3.342, 8.03, 9.902], [6.059, 3.235, 10.023], [2.519, 9.346, 9.348], [1.441, 1.63, 7.451], [7.373, 2.01, 5.934], [2.531, 6.176, 7.465], [7.741, 3.559, 6.386], [5.068, 5.57, 7.745], [2.299, 7.861, 5.524], [6.284, 1.317, 8.206], [3.798, 3.222, 14.575], [1.252, 3.249, 9.751], [10.259, 5.406, 10.856], [4.352, 3.835, 11.872], [8.498, 1.323, 12.728], [8.574, 0.166, 7.477], [8.514, 9.415, 15.758], [7.752, 3.458, 8.042], [4.47, 7.928, 11.036], [7.114, 2.435, 9.122], [5.728, 2.982, 11.589], [9.28, 1.636, 11.382], [7.122, 0.737, 6.95], [2.515, 6.272, 5.847], [0.587, 4.054, 7.47], [2.918, 0.093, 10.258], [5.6, 4.269, 17.609], [3.378, 5.39, 9.843], [2.121, 0.061, 5.546], [1.067, 1.28, 5.882], [9.452, 6.609, 11.61], [4.037, 5.784, 5.37], [10.129, 0.573, 5.547], [0.893, 9.084, 9.512], [3.575, 5.255, 8.299], [0.416, 9.106, 6.972], [6.536, 5.612, 14.412], [7.108, 8.424, 6.551], [6.878, 3.761, 12.453], [5.492, 5.781, 6.184], [1.964, 9.177, 6.421], [5.966, 8.127, 10.392], [0.2, 7.374, 15.792], [1.657, 3.068, 8.187], [7.347, 8.009, 8.11], [0.664, 4.064, 11.035], [8.158, 6.821, 10.627], [6.373, 9.893, 6.391], [4.27, 6.413, 11.826], [1.95, 4.666, 11.876], [10.127, 9.355, 10.461], [0.985, 2.749, 5.172], [1.237, 5.369, 5.299], [8.324, 1.897, 10.083], [6.233, 7.219, 5.918], [6.572, 4.59, 5.858], [0.334, 4.105, 5.87], [8.589, 9.216, 9.954], [1.878, 10.205, 13.989], [2.109, 8.352, 21.473], [0.346, 3.418, 23.288], [3.858, 7.238, 21.76], [5.603, 5.832, 21.274], [0.257, 1.666, 19.639], [3.812, 9.757, 19.191], [7.362, 0.611, 23.225], [5.628, 0.396, 19.139], [3.854, 3.422, 23.286], [0.352, 0.609, 23.231], [3.851, 1.987, 21.762], [0.366, 4.541, 19.138], [0.358, 7.235, 21.766], [9.082, 5.512, 19.193], [7.349, 3.421, 23.284], [7.328, 4.4, 19.517], [8.743, 4.456, 17.416], [2.355, 10.001, 16.937], [2.883, 2.193, 13.708], [9.1, 4.571, 22.861], [8.924, 1.801, 17.478], [5.564, 5.563, 19.204], [2.096, 0.575, 21.276], [9.165, 0.507, 19.058], [2.388, 4.592, 17.351], [7.286, 3.078, 17.979], [2.099, 4.57, 22.861], [2.071, 0.483, 19.129], [5.601, 3.103, 21.466], [0.271, 8.111, 17.773], [3.85, 5.862, 23.228], [0.347, 1.985, 21.759], [3.864, 8.67, 23.288], [7.317, 8.174, 18.066], [0.441, 9.736, 18.973], [5.602, 4.572, 22.855], [7.357, 8.671, 23.286], [5.608, 8.355, 21.465], [3.93, 8.28, 17.827], [0.644, 1.662, 15.568], [9.1, 5.831, 21.28], [2.122, 5.646, 19.147], [3.805, 4.462, 19.476], [9.11, 9.823, 22.857], [9.111, 8.353, 21.473], [9.06, 7.0, 17.81], [3.925, 1.735, 19.629], [2.091, 1.985, 17.893], [0.362, 8.668, 23.294], [3.793, 7.014, 19.559], [3.898, 3.042, 17.969], [1.836, 5.836, 15.69], [7.353, 1.987, 21.755], [5.61, 9.82, 22.856], [7.35, 6.927, 19.665], [7.436, 9.734, 19.326], [5.605, 0.578, 21.274], [7.348, 5.863, 23.233], [7.357, 7.238, 21.76], [3.854, 0.611, 23.23], [2.099, 3.099, 21.476], [9.106, 0.578, 21.27], [2.094, 5.827, 21.278], [4.358, 8.183, 15.818], [5.624, 1.768, 17.696], [0.436, 7.044, 19.544], [4.321, 10.778, 14.791], [0.352, 5.86, 23.238], [2.109, 9.82, 22.862], [7.39, 1.746, 19.594], [9.1, 3.105, 21.468], [5.62, 7.042, 17.822], [9.621, 9.72, 14.671], [4.65, 6.932, 14.018], [3.597, 0.467, 12.296], [5.707, 9.541, 17.47], [0.316, 3.22, 17.32], [2.321, 0.8, 15.438], [5.622, 9.626, 15.338], [10.281, 8.111, 11.587], [8.806, 5.827, 15.336], [9.046, 1.579, 14.687], [9.112, 9.528, 17.307], [0.652, 8.346, 13.788], [6.076, 8.65, 13.91], [2.146, 7.137, 17.514], [0.27, 4.688, 15.556], [8.007, 3.554, 14.898], [2.337, 7.067, 14.195], [4.136, 8.836, 12.297], [7.653, 8.044, 15.917], [7.406, 10.62, 15.545], [5.42, 1.473, 11.924]]}, "run_times": ["melt and quench of 2 cells with the learned potential PET-MAD, 64 runs (166 atoms): 3,038 to 5,411 s each on 4 vCPUs (AMD EPYC).", "r²SCAN relaxation, 128 runs (166 atoms): 117 to 782 s each on 16 vCPUs (AMD EPYC, Intel Xeon).", "HSE06 single point, 4 runs (166 atoms): 373 to 841 s each on 16 vCPUs (AMD EPYC, Intel Xeon)."]}